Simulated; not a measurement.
{"formula": "La7Pd17P12", "space_group": "C2/m", "property": "relaxed structure and formation energy", "method": {"name": "r²SCAN", "program": "dft", "known_error": "On compounds other than oxides and halides in our tests, it missed measured formation enthalpies by 0.06 eV per atom and volumes by 1.6% on average. Its competing phases and elements may have used one too. Put on one zero, their energies agreed within 0.13 meV per atom in nine of ten, but about one magnetic run in fifty ended in another state."}, "notes": ["A learned potential took the relaxation's first steps, and DFT finished it. No distortion of lower symmetry was looked for, except any that an order of spins or orbitals brings, so the crystal may be unstable against one.", "The hull is built from a list of measured and predicted phases of these elements, in the same method. Most of those were relaxed by a learned potential and then loosely by DFT, which in a few left the potential's cell as it was.", "In our tests the cohesive energies of 22 transition metals missed by 0.4 eV per atom on average, and a compound carries its elements' errors in proportion.", "The states at the Fermi level are averaged over about 0.1 eV.", "A label such as La1 counts that element's sites, in the structure's order.", "The formation energy is relative to double hcp La, fcc Pd (ferromagnetic in r²SCAN, unlike the real metal; the moments lower that metal by about 10 meV per Pd atom) and black P (measured enthalpies usually start from red P or else from white P, which lies higher).", "Our list of phases has no other structure of this formula, so none was compared."], "values": {"formation_energy_eV_per_atom": -1.085, "energy_above_hull_meV_per_atom": 18, "cohesive_energy_eV_per_atom": 4.91, "band_gap_eV": 0.0, "states_at_fermi_level_per_eV_per_atom": 0.47, "unenhanced_sommerfeld_coefficient_mJ_per_K2_per_mol_of_atoms": 1.12, "density_g_per_cm3": 8.15, "volume_Å3_per_atom": 17.84, "magnetic_order": "none", "dimensions_of_bonding": 3, "is_polar": false, "nearest_neighbours_Å": {"Pd–P": 2.34, "La–P": 3.03}, "neighbours": {"La1": "6 P (2 at 3.09 and 4 at 3.21 Å) and 10 Pd (2 at 3.12, 4 at 3.17 and 4 at 3.60 Å) [LaP₆ octahedron, angles 80 to 100°]", "La2": "6 P (2 at 3.06, 2 at 3.18 and 2 at 3.24 Å) and 9 Pd at 3.18 to 3.40 Å [LaP₆ trigonal prism; 1 more P at 4.03 Å]", "La3": "6 P (2 at 3.03, 2 at 3.12 and 2 at 3.17 Å) and 10 Pd at 3.22 to 3.43 Å [LaP₆ trigonal prism]", "La4": "6 P (2 at 3.09, 2 at 3.19 and 2 at 3.23 Å) and 10 Pd at 3.18 to 3.51 Å [LaP₆ trigonal prism; 1 more P at 3.88 Å]", "Pd1, Pd4 and Pd9": "4 P at 2.42 to 2.62 Å, 4 Pd at 2.89 to 3.05 Å and 4 La at 3.27 to 3.40 Å", "Pd2 and Pd3": "4 P at 2.34 to 2.67 Å, 5 Pd at 2.77 to 2.93 Å and 3 La at 3.12 to 3.43 Å", "Pd5": "4 P (1 at 2.42, 1 at 2.46 and 2 at 2.60 Å), 4 Pd at 2.86 Å and 4 La (2 at 3.28, 1 at 3.40 and 1 at 3.51 Å) [PdP₄ tetrahedron, angles 105 to 111°]", "Pd6": "3 P (1 at 2.37 and 2 at 2.41 Å) and 6 La (2 at 3.20, 2 at 3.22 and 2 at 3.23 Å) [PdP₃ trigonal plane]", "Pd7": "4 P (1 at 2.42, 1 at 2.53 and 2 at 2.57 Å), 3 Pd (1 at 2.72 and 2 at 2.98 Å) and 5 La (2 at 3.24, 1 at 3.45 and 2 at 3.60 Å) [PdP₄ tetrahedron, angles 103 to 114°]", "Pd8": "4 P (1 at 2.35, 2 at 2.60 and 1 at 2.74 Å), 5 Pd (1 at 2.72, 2 at 2.87 and 2 at 2.93 Å) and 3 La (2 at 3.17 and 1 at 3.27 Å)", "P1": "6 Pd at 2.42 to 2.60 Å and 3 La at 3.09 Å", "P2, P3 and P5": "5 Pd at 2.34 to 2.62 Å and 4 La at 3.12 to 3.24 Å", "P4": "7 Pd at 2.35 to 2.67 Å and 2 La at 3.03 Å", "P6": "5 Pd at 2.42 to 2.74 Å and 4 La (2 at 3.06 and 2 at 3.21 Å)"}, "lowest_mixture_of_other_formulas": [{"formula": "La2Pd4P3", "space_group": "I-4m2", "share_of_atoms": 0.875, "formation_energy_eV_per_atom": -1.188, "structure_is_by_analogy": true}, {"formula": "Pd3P", "space_group": "Pnma", "share_of_atoms": 0.1, "formation_energy_eV_per_atom": -0.509, "structure_is_from": "the Materials Project"}, {"formula": "PdP2", "space_group": "C2/c", "share_of_atoms": 0.025, "formation_energy_eV_per_atom": -0.497, "structure_is_from": "the Materials Project"}], "energy_above_that_mixture_meV_per_atom": 18}, "measured": ["Measured at an unlisted temperature: a = 24.519 Å, b = 4.086 Å, c = 13.611 Å and β = 112.13° (Zeitschrift für Naturforschung B 57, 1409, 2002; COD 7222162). The relaxed volume is 1.7% larger. In the measured cell, the relaxed fractional coordinates put every atom within 0.04 Å of its measured place.", "Measured: volume 17.54 Å³/atom (diffraction)."], "structure": {"cell": {"a": 24.636, "b": 4.113, "c": 13.684, "beta": 112.16}, "sites": [["La", "2a", 0, 0, 0], ["La", "4i", 0.0824, 0, 0.7627], ["La", "4i", 0.1349, 0, 0.5004], ["La", "4i", 0.2663, 0, 0.8137], ["Pd", "2c", 0, 0, 0.5], ["Pd", "4i", 0.0484, 0, 0.2462], ["Pd", "4i", 0.1663, 0, 0.2769], ["Pd", "4i", 0.2019, 0, 0.9867], ["Pd", "4i", 0.2828, 0, 0.5701], ["Pd", "4i", 0.3392, 0, 0.3065], ["Pd", "4i", 0.3906, 0, 0.0418], ["Pd", "4i", 0.4059, 0, 0.8549], ["Pd", "4i", 0.4738, 0, 0.6253], ["P", "4i", 0.1353, 0, 0.0793], ["P", "4i", 0.2666, 0, 0.3817], ["P", "4i", 0.3118, 0, 0.118], ["P", "4i", 0.3873, 0, 0.6733], ["P", "4i", 0.4401, 0, 0.4262], ["P", "4i", 0.4897, 0, 0.1724]], "relaxed_in": "r²SCAN", "before_relaxation": {"source": "a measured one from the Crystallography Open Database", "space_group": "C2/m", "cell": {"a": 24.519, "b": 4.086, "c": 13.611, "beta": 112.13}, "sites": [["La", "2a", 0, 0, 0], ["La", "4i", 0.0827, 0, 0.7629], ["La", "4i", 0.1349, 0, 0.5004], ["La", "4i", 0.2666, 0, 0.8139], ["Pd", "2c", 0, 0, 0.5], ["Pd", "4i", 0.0479, 0, 0.2461], ["Pd", "4i", 0.1653, 0, 0.2781], ["Pd", "4i", 0.2029, 0, 0.9869], ["Pd", "4i", 0.2819, 0, 0.571], ["Pd", "4i", 0.3388, 0, 0.3069], ["Pd", "4i", 0.3901, 0, 0.0412], ["Pd", "4i", 0.4062, 0, 0.8551], ["Pd", "4i", 0.4739, 0, 0.6254], ["P", "4i", 0.1351, 0, 0.0795], ["P", "4i", 0.2664, 0, 0.3824], ["P", "4i", 0.3122, 0, 0.119], ["P", "4i", 0.3873, 0, 0.6731], ["P", "4i", 0.4398, 0, 0.4262], ["P", "4i", 0.4895, 0, 0.1723]]}}, "notes_on_the_results": {"notes": ["Through its 6 P, each La shares faces with 0 to 2 La, edges with 2 to 4 La and 9 to 10 Pd, and corners with 4 to 8 La (La–P–La 136 to 149°) and 12 to 14 Pd. Through its 3 to 4 P, each Pd shares edges with 3 to 6 La and 0 to 7 Pd, and corners with 0 to 8 La and 4 to 12 Pd (Pd–P–Pd 101 to 145°).", "The relaxed crystal is itself among the listed phases, one from the Materials Project, and the Materials Project or the COD lists a sample in its space group.", "No lower state came from starting with parallel spins."]}, "run_times": {"relaxation_and_ground_state": ["The learned potential PET-MAD, first guess at the structure, which DFT may not use (36 atoms): 17 s on 4 vCPUs (AMD EPYC).", "r²SCAN single point, 5 runs (36 atoms): from 18 s (60 k-points, light settings) to 48 s (160 k-points) on 16 vCPUs (AMD EPYC), summing to 2.7 min.", "r²SCAN relaxation (36 atoms, 81 k-points, 6 steps): 62 s on 16 vCPUs (AMD EPYC).", "r²SCAN single point with band energies (36 atoms, 80 k-points, bands at 130 k-points): 1.9 min on 16 vCPUs (AMD EPYC).", "Together these used 92 vCPU-minutes."]}}